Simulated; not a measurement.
{"formula": "In3Ga11", "space_group": "Immm", "property": "optical response and colour of a metal", "method": {"name": "r²SCAN", "program": "dft", "known_error": "In our tests on 21 metals, its reflectance near 633 nm missed the measured one by 4 percentage points in the median, but by 19 to 28 in copper, TiN and AuAl₂, and in an earlier test by 38 in VN."}, "notes": ["The spectrum is that of independent particles, without local fields or spin–orbit coupling. The free electrons' damping isn't calculated, but taken as 0.1 eV. The transitions between bands are smeared by 0.1 eV, and their lifetimes, which would smooth peaks and dips, are left out.", "A reflectance is a flat surface's at normal incidence, and the colour is that of its mirror reflection in daylight. They and ε are means over polarisations. The film is free-standing and has that mean ε, and the sunlight is AM1.5G. The sphere is far smaller than the wavelength, and a value for a range is a mean over photon energy.", "The lowest plasmon is taken as the first energy at which ε₁ rises through zero with an ε₂ under 2, or under 5 if that zero is sharp. The strongest peak of energy loss can lie far higher. Over 8 eV ε₁ often grazes zero, so the plasmon can be many eV wide, and another zero could have counted. Its energy hasn't been tested against measurement."], "caution": "The crystal's structure or ground state is in some doubt; see the notes after the results.", "structure": {"cell": {"a": 4.836, "b": 8.982, "c": 12.975}, "sites": [["In", "2a", 0, 0, 0], ["In", "4i", 0, 0, 0.2737], ["Ga", "2d", 0.5, 0, 0.5], ["Ga", "4h", 0, 0.1536, 0.5], ["Ga", "8l", 0, 0.2892, 0.1454], ["Ga", "8l", 0, 0.357, 0.3528]], "relaxed_in": "r²SCAN", "starting_structure": "a calculated one from the Alexandria database"}, "values": {"unscreened_plasma_energy_of_free_electrons_eV": 7.05, "least_unscreened_plasma_energy_over_polarisations_eV": 5.95, "polarisation_of_plasmon_and_onset": "along a", "lowest_plasmon_eV": 12.9, "interband_onset_eV": null, "reflectance_percent": {"450 nm": 89, "550 nm": 89, "633 nm": 88, "650 nm": 88}, "permittivity_at_633_nm": {"ε1": -50, "ε2": 28}, "interband_ε2": {"0.5 eV": 255, "0.75 eV": 143, "1 eV": 103, "1.25 eV": 80, "1.5 eV": 54, "2 eV": 25, "3 eV": 7.1, "5 eV": 1.5}, "plasmonic_quality_−ε1/ε2_at_633_nm": 1.8, "colour_CIELAB": {"L*": 95, "a*": 0, "b*": 0, "C*": 0}, "sunlight_absorbed_by_an_opaque_piece_percent": 12, "daylight_through_a_10_nm_film_percent": 9, "width_of_hyperbolic_range_eV": 0.0, "absorption_of_a_small_sphere_in_water_um2_per_um3": {"400 to 700 nm": 3.3, "700 to 1350 nm": 1.0}, "mean_interband_ε2_from_800_to_2500_nm": 115}, "ground_state": {"method": "r²SCAN", "program": "dft", "energy_above_hull_meV_per_atom": 95, "magnetic_order": "none"}, "notes_on_the_results": {"notes": ["The free electrons' plasma energy is 7.05 eV (8.3 along a, 6.6 along b and 5.9 along c). The plasmon is given for light polarised along a, where the crystal conducts best. With the transitions between bands, the lowest plasmon lies at 12.90 eV, where that polarisation's ε₁ rises through zero and ε₂, with the free electrons' part, is 0.08.", "For light polarised along a, the ε₂ of the transitions between bands is already over 1 at 0.3 eV, the lowest energy that is looked at, so no onset is given. A clear window, in which it stays under 1 just above the plasmon, is looked for only where the plasmon lies under 5 eV.", "At 633 nm, depending on the polarisation, it reflects 91% along a, 87% along b and 86% along c, a contrast of 5 points.", "The absorption of a small sphere of it in water has no strong, clear peak between 0.5 and 5 eV, but rises to 41 μm² per μm³ by 5 eV. The sphere's plasmon needs ε₁ near −3.5 and a small ε₂.", "The remaining notes are on the crystal's structure and ground state.", "Started from a learned potential's guess instead, DFT relaxes the crystal into another form, with space group Immm and 19.99 Å³ per atom, which is 15 meV per atom lower, and which the energy above the hull doesn't count.", "Another structure of this formula, one from Alexandria in space group Immm too but with its atoms arranged differently, lies 7 meV per atom below the crystal."]}, "run_times": {"this_property": ["r²SCAN single point with independent-particle optics (14 atoms, 288 k-points, 144-point k-mesh for the optics, 176 bands, k·p interpolation between the k-points): 57 s on 16 vCPUs (AMD EPYC)."]}}